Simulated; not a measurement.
{"formula": "Cd2SiO4", "space_group": "Fddd", "property": "Raman spectrum", "method": {"name": "harmonic modes at Γ, from force constants, Born charges and Raman tensors by perturbation theory in r²SCAN, with Placzek's formula for a powder's areas at 532 nm and 300 K, off resonance", "program": "The DFT code, with our own scripts for the modes, their symmetries and their areas", "known_error": "In our tests on 40 insulators, half of 110 measured Raman lines were met within 1.4%, and nine in ten within 7%; the line of largest area was the one that is measured strongest in 8 of 10 crystals (whose spectra we took from memory), and no efficiency was set against a measured one."}, "notes": ["Strongest means of largest area. Widths aren't calculated, and a narrow line may stand taller.", "Only a few kinds of bond are examined in naming a mode's motion, so it may also stretch others.", "The remaining notes are on the crystal's structure and ground state.", "The gap of an oxide of Zn, Cd, In or tetravalent Sn in r²SCAN is often half the real one."], "caution": "Some of these results are doubtful; see the notes after them.", "values": {"lines_allowed_by_symmetry": 21, "strongest_line_cm-1": 849, "strongest_line_percent_of_area": 26, "strongest_line_efficiency_1e-9_per_cm_per_sr": 44, "total_efficiency_1e-9_per_cm_per_sr": 170, "lines": [{"frequency_cm-1": 72, "symmetry": "B3g", "area_percent_of_strongest": 3, "kinetic_energy_and_motion": "Cd 93%"}, {"frequency_cm-1": 79, "symmetry": "B2g", "area_percent_of_strongest": "<1", "kinetic_energy_and_motion": "Cd 89%"}, {"frequency_cm-1": 106, "symmetry": "Ag", "area_percent_of_strongest": 35, "kinetic_energy_and_motion": "Cd 100%"}, {"frequency_cm-1": 110, "symmetry": "B1g", "area_percent_of_strongest": 8, "kinetic_energy_and_motion": "Cd 85%"}, {"frequency_cm-1": 130, "symmetry": "B3g", "area_percent_of_strongest": 3, "kinetic_energy_and_motion": "Cd 88%"}, {"frequency_cm-1": 154, "symmetry": "B1g", "area_percent_of_strongest": 28, "kinetic_energy_and_motion": "O 94%; turns SiO₄ groups"}, {"frequency_cm-1": 161, "symmetry": "B2g", "area_percent_of_strongest": 85, "kinetic_energy_and_motion": "O 100%; turns SiO₄ groups"}, {"frequency_cm-1": 163, "symmetry": "B1g", "area_percent_of_strongest": "<1", "kinetic_energy_and_motion": "Cd 86%"}, {"frequency_cm-1": 232, "symmetry": "B3g", "area_percent_of_strongest": "<1", "kinetic_energy_and_motion": "O 64%, Si 30%; shifts SiO₄ groups"}, {"frequency_cm-1": 242, "symmetry": "B2g", "area_percent_of_strongest": "<1", "kinetic_energy_and_motion": "O 64%, Si 25%; shifts SiO₄ groups"}, {"frequency_cm-1": 319, "symmetry": "Ag", "area_percent_of_strongest": 50, "kinetic_energy_and_motion": "O 100%; bends SiO₄ groups"}, {"frequency_cm-1": 335, "symmetry": "B1g", "area_percent_of_strongest": 6, "kinetic_energy_and_motion": "O 46%, Si 31%, Cd 23%; shifts SiO₄ groups"}, {"frequency_cm-1": 346, "symmetry": "B3g", "area_percent_of_strongest": 8, "kinetic_energy_and_motion": "O 87%; turns SiO₄ groups"}, {"frequency_cm-1": 399, "symmetry": "Ag", "area_percent_of_strongest": 32, "kinetic_energy_and_motion": "O 100%; bends SiO₄ groups"}, {"frequency_cm-1": 485, "symmetry": "B3g", "area_percent_of_strongest": "<1", "kinetic_energy_and_motion": "O 72%, Si 26%; bends SiO₄ groups"}, {"frequency_cm-1": 512, "symmetry": "B1g", "area_percent_of_strongest": "<1", "kinetic_energy_and_motion": "O 85%; bends SiO₄ groups"}, {"frequency_cm-1": 559, "symmetry": "B2g", "area_percent_of_strongest": 7, "kinetic_energy_and_motion": "O 73%, Si 26%; bends SiO₄ groups"}, {"frequency_cm-1": 849, "symmetry": "Ag", "area_percent_of_strongest": 100, "kinetic_energy_and_motion": "O 100%; stretches Si–O symmetrically"}, {"frequency_cm-1": 873, "symmetry": "B3g", "area_percent_of_strongest": "<1", "kinetic_energy_and_motion": "O 61%, Si 39%; stretches Si–O antisymmetrically"}, {"frequency_cm-1": 900, "symmetry": "B1g", "area_percent_of_strongest": 5, "kinetic_energy_and_motion": "O 60%, Si 40%; stretches Si–O antisymmetrically"}, {"frequency_cm-1": 935, "symmetry": "B2g", "area_percent_of_strongest": 5, "kinetic_energy_and_motion": "O 57%, Si 42%; stretches Si–O antisymmetrically"}], "optical_modes_by_where_symmetry_allows_them": {"Raman": "4Ag + 6B1g + 5B2g + 6B3g", "infrared": "5B1u + 4B2u + 5B3u", "neither Raman nor infrared": "4Au"}, "mean_electronic_permittivity": 3.67}, "structure": {"origin_choice": 2, "cell": {"a": 6.013, "b": 9.815, "c": 11.871}, "sites": [["Cd", "16f", 0.125, 0.4407, 0.125], ["Si", "8a", 0.125, 0.125, 0.125], ["O", "32h", 0.0306, 0.2709, 0.4488]], "relaxed_in": "r²SCAN", "starting_structure": "a calculated one from the Materials Project"}, "ground_state": {"method": "r²SCAN", "program": "dft", "energy_above_hull_meV_per_atom": 0, "magnetic_order": "none"}, "notes_on_the_results": {"notes": ["The line at 161 cm⁻¹ is 85% as strong as the strongest, so a small error could make them change places.", "In the vibration at 849 cm⁻¹, with the largest move of an atom taken as 0.1 Å, the first-order changes of length include +0.10 Å for Si–O (1.64 Å long) and −0.06 to 0.00 Å for Cd–O (2.20 to 2.44 Å long, and changing most at 2.20).", "With a least direct gap of only 2.29 eV in r²SCAN, the Raman strengths are rough, and in our test a gap of 1.2 eV gave ZnO the wrong strongest line. They grow fast as a gap narrows, so any error in the gap shows in them, and a laser of 2.33 eV that is near the real gap, or above it, gives other strengths, by resonance.", "A separate calculation of its harmonic spectrum, by frozen waves, found no imaginary mode at its own wavevectors."]}, "run_times": {"this_property": ["r²SCAN DFPT Γ-point phonons, permittivity and Born charges with their ground state (14 atoms, 96 k-points, further k-points of its own for the field's response): 92 s on 4 vCPUs (AMD EPYC 9R45).", "r²SCAN DFPT Raman tensors and χ⁽²⁾ with their ground state (14 atoms, 4×4×4 k-mesh, 5×5×5 k-mesh for the density and further k-points of its own for the field's response): 2.6 min on 16 vCPUs (AMD EPYC).", "Together these used 48 vCPU-minutes."]}}